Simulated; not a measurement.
{"material": "anatase TiO₂ with 1 La for Ti and 1 F for O in 16 formula units, in the lowest arrangement found, stress-free", "wanted": "its permittivity, soft modes and gap, as a capacitor's dielectric", "series": ["anatase TiO₂ with 1 M for Ti and 1 F for O in 16 formula units, in the lowest arrangement found, stress-free: M changes", "anatase TiO₂ with 1 La for Ti in 16 formula units, made neutral, in the lowest arrangement found, stress-free: what makes it neutral changes", "anatase TiO₂ with n times 1 La for Ti and 1 F for O, in the lowest arrangement found, stress-free: the share changes"], "method": "Plane-wave PAW DFT in VASP 6.6.1 (a patched build, r10), at 0 K and without spin, in a neutral periodic cell, Ti₁₅LaO₃₁F. It has a cutoff of 600 eV, mostly the GW potentials, a correction for Pulay stress, and 4 k-points, moved a quarter of a step off Γ. The learned potential PET-MAD relaxed all 9 distinct arrangements of the added and missing atoms. It then searched for distortions from 196 shaken starts, and PBEsol relaxed its lowest 2 minima and went on from the lowest. The arrangements had two searches, of which the second and longer favoured symmetric ones, and replaced the first only if PBEsol put it 3 meV per formula unit lower. Each functional relaxed the atoms and the lattice itself, and went on downhill wherever a vibration at Γ was unstable, alone or with a strain, whose stiffness was taken from the learned potential. So only distortions with this cell's period were tried. Force constants are by central differences: along all 141 directions in PBEsol, and along the soft and polar ones (22 in r²SCAN+rVV10 and 23 in the LDA) in the others, with PBEsol's between the rest. Optical permittivities and Born charges are by perturbation theory, which VASP doesn't have for meta-GGAs. So each permittivity that is labelled r²SCAN+rVV10 has that functional's structure and forces, but PBEsol's optical part and Born charges on that structure. For fields of 1 MV/cm, the atoms are relaxed at fixed strain under the field's forces on their zero-field Born charges, with the symmetry that the field leaves. Gaps are on a finer mesh through Γ. A hybrid's is for the r²SCAN+rVV10 structure, as PBEsol's gap there plus the hybrid's change from it on a coarse mesh. The dielectric-dependent hybrid is PBE0 with its share of exact exchange set to 1 over PBEsol's mean optical permittivity there.", "definitions": "Permittivities are relative and at fixed strain, for one domain with classical ions at 0 K, and have no part from moving walls, hopping defects or carriers. a, b and c are the conventional axes of the ideal anatase structure, as this cell deforms them. Where it shears them, values along a, b and c are along the three perpendicular directions that lie nearest to them. A mean is a third of the trace. A numerical range is for every force constant being 0.1 eV/Å² stiffer or softer, and a permittivity is given as over a value where a direction that carries a dipole is too flat to resolve. The permittivity between two fields is the change in electric displacement over the change in field, each applied to the relaxed cell. An axis's soft mode is the lowest transverse vibration that gives at least a tenth of the ions' permittivity along it, or else the one that gives most. Where several give about a tenth, a slight change in the forces can change which that is. A negative frequency is an imaginary one. A polar distortion is one that allows a polarisation which the ions on their ideal sites wouldn't, and may be only a dopant's off-centring. Shifts are from the nearest ideal sites, less the anions' mean shift. Their polarisation has no part from the electrons, and includes that of the atoms that move around a dopant or vacancy, which isn't ferroelectricity. Space groups hold within 0.012 Å, and coordinations are Hoppe's effective ones. A cell's framework is the bonds of the cations on Ti's sites, up to 1.3 times each one's mean length. The cell counts as its phase while it keeps most of the ideal framework's bonds, gains few others, and keeps roughly its shape, so it may be tilted, distorted, or rebuilt around a dopant.", "known_errors": ["Against measurements, where the first method is judged by marks that were set beforehand. In these checks alone, a cell with any polar distortion counts as having a 1/ε of 0, since none of the measured crystals is ferroelectric.", "1/ε of rutile, anatase, SnO₂ and GeO₂ at room temperature, in r²SCAN+rVV10, PBEsol and the LDA: 7 values are off by a mean 27%, 31% and 21%, or with signs −23%, −31% and −19% (mark 20%). That misses.", "1/ε of rutile, titanates and BaZrO₃ under 50 K, in r²SCAN+rVV10, PBEsol and the LDA: 6 values are off by a mean 32%, 49% and 31%, or with signs −27%, −49% and −2.7% (mark 20%). That misses.", "1/ε between undoped oxides or their axes, in r²SCAN+rVV10, PBEsol and the LDA: 20 changes are off by 23%, 24% and 26% of their mean size (mark 50%); the sign is right in 20, 20 and 20 of 20 (mark 80%). That passes. Scored again afterwards, with each polar cell's own permittivity: 20 changes are off by 24%, 26% and 26% of their mean size; the sign is right in 20, 19 and 20 of 20.", "1/ε with doping or alloying, in rutile, perovskites and MgO, where Al in rutile has only a sign, in r²SCAN+rVV10, PBEsol and the LDA: 7 changes are off by 132%, 122% and 136% of their mean size (mark 50%); the sign is right in 8, 5 and 7 of 10 (mark 80%). That misses. Scored again afterwards, with each polar cell's own permittivity: 7 changes are off by 62%, 72% and 63% of their mean size; the sign is right in 8, 6 and 7 of 10.", "SrTiO₃'s permittivity between ±1 MV/cm at room temperature, from a fit that is probably extrapolated, and which of two directions in rutile a field lowers more, in r²SCAN+rVV10, PBEsol and the LDA: 1 value is off by 39%, 54% and 17%, or with signs 39%, 54% and 17% (mark 30%); the sign is right in 1, 1 and 1 of 1 (mark 100%). That misses.", "Undoped oxides' soft modes at room temperature, in r²SCAN+rVV10, PBEsol and the LDA: 11 values are off by a mean 17%, 27% and 15%, or with signs −14%, −27% and −9% (mark 15%). That misses.", "Undoped oxides' lattice constants at room temperature, in r²SCAN+rVV10, PBEsol and the LDA: 12 values are off by a mean 0.2%, 0.3% and 1.2%, or with signs −0.2%, −0.3% and −1.2% (mark 0.5%). That passes.", "Undoped oxides' optical permittivity, which for the first method is PBEsol's on its structure, in r²SCAN+rVV10, PBEsol and the LDA: 7 values are off by a mean 15%, 16% and 15%, or with signs 15%, 16% and 15% (mark 10%). That misses.", "Undoped oxides' gaps, mostly optical ones, in HSE06, the dielectric-dependent hybrid, r²SCAN+rVV10, PBEsol and the LDA: 18 values are off by a mean 8%, 6%, 29%, 42% and 40%, or with signs −2.6%, 3.0%, −29%, −42% and −40% (mark 10%); 11 changes are off by 38%, 20%, 38%, 48% and 43% of their mean size (mark 50%); the sign is right in 10, 11, 10, 9 and 10 of 11 (mark 80%). That passes.", "A ferroelectric cell's permittivity is that of one frozen domain. So a dopant or strain that makes it more polar can lower it here, and yet raise it at room temperature, by bringing the Curie point nearer. No such permittivity has a check against measurements.", "A finer k-mesh moved a soft mode's force constant by up to 0.1 eV/Å² in rutile, anatase and SrTiO₃, which is about 3% of a permittivity of 100, and 30% of one of 1,000. Equivalent axes can differ by as much. Four cases were repeated whole on finer meshes, which moved their gaps by under 1%.", "In the first 63 repeats in Quantum ESPRESSO, with other potentials, PBEsol's 1/ε differed by a median 3%. Soft crystals differed more: KTaO₃'s permittivity was about 330 here and 2,500 there, and BaO's 109 and 75.", "A doped cell is one arrangement, and not an average over them. So the arrangement, and the cell's shape, can decide the sign of a change, and of a trend with the share.", "The learned potential slightly favours polar forms. Of the first 135 cells that were searched again from another seed, two ended lower, by 1 and 4 meV per formula unit. "], "doubts": ["Some of these results are doubtful; see the notes after them."], "static_permittivity_along_a_b_c": {"r²SCAN+rVV10": [49.4, 52.1, 25.7], "PBEsol": [54.0, 56.4, 27.3], "LDA": [43.6, 47.1, 25.2]}, "mean_static_permittivity": {"r²SCAN+rVV10": 42.4, "PBEsol": 45.9, "LDA": 38.7}, "optical_permittivity_along_a_b_c": {"PBEsol on the r²SCAN+rVV10 structure": [6.2, 6.42, 5.85], "PBEsol": [6.2, 6.42, 5.85], "LDA": [6.25, 6.5, 5.88]}, "along b (the most polarisable axis in PBEsol)": {"static_permittivity's_numerical_range": {"r²SCAN+rVV10": [50.8, 53.7], "PBEsol": [55.0, 58.2], "LDA": [46.3, 48.1]}, "permittivity_between_fields_of_±1_MV_per_cm": {"r²SCAN+rVV10": 51.3, "PBEsol": 55.4, "LDA": 47.0}, "polarisation_gained_in_each_field_uC_per_cm2": {"r²SCAN+rVV10": [4.46, 4.44], "PBEsol": [4.81, 4.81], "LDA": [4.04, 4.1]}, "energy_stored_in_each_field_J_per_cm3": {"r²SCAN+rVV10": [2.21, 2.2], "PBEsol": [2.38, 2.38], "LDA": [2.01, 2.05]}}, "soft_mode_along_a_b_c_per_cm": {"r²SCAN+rVV10": [246, 239, 308], "PBEsol": [238, 232, 298], "LDA": [245, 240, 313]}, "its_share_of_the_ions'_permittivity": {"r²SCAN+rVV10": [0.3, 0.29, 0.33], "PBEsol": [0.39, 0.3, 0.32], "LDA": [0.21, 0.3, 0.32]}, "the_cell's_lowest_and_highest_optical_vibration_per_cm": {"PBEsol": [53, 889]}, "gap_eV": {"r²SCAN+rVV10": 2.37, "PBEsol": 1.98, "LDA": 1.91, "HSE06": 3.52, "dielectric-dependent hybrid": 3.45}, "dielectric-dependent_hybrid's_share_of_exact_exchange": 0.162, "space_group": {"r²SCAN+rVV10": "Pm, with a polar distortion", "PBEsol": "Pm, with a polar distortion", "LDA": "Pm, with a polar distortion"}, "a_b_c_A": {"r²SCAN+rVV10": [3.786, 3.784, 9.996], "PBEsol": [3.783, 3.78, 10.003], "LDA": [3.752, 3.75, 9.917]}, "angles_deg": {"r²SCAN+rVV10": [90.2, 90.0, 90.0], "PBEsol": [90.3, 90.0, 90.0], "LDA": [90.2, 90.0, 90.0]}, "volume_per_formula_unit_A3": {"r²SCAN+rVV10": 35.8, "PBEsol": 35.75, "LDA": 34.89}, "mean_polar_shift_of_Ti_along_a_b_c_A": {"r²SCAN+rVV10": [0.0, 0.012, 0.0], "PBEsol": [0.0, 0.013, 0.0], "LDA": [0.0, 0.011, 0.002]}, "polarisation_of_the_ions'_shifts_by_formal_charges_uC_per_cm2": {"r²SCAN+rVV10": 2.9, "PBEsol": 2.9, "LDA": 2.6}, "what_explains_them_in_r²SCAN+rVV10": {"by_element": {"Ti": {"mean_bond_A": 1.937, "shortest_bond_A": 1.723, "coordination": 5.7, "largest_shift_A": 0.29, "mean_PBEsol_born_charge_along_a_b_c_e": [6.21, 6.34, 5.5]}, "La": {"mean_bond_A": 2.342, "shortest_bond_A": 2.288, "coordination": 5.9, "largest_shift_A": 0.04, "mean_PBEsol_born_charge_along_a_b_c_e": [3.85, 4.7, 4.83]}, "O": {"largest_shift_A": 0.64, "mean_PBEsol_born_charge_along_a_b_c_e": [-3.01, -3.19, -2.79]}, "F": {"largest_shift_A": 0.76, "mean_PBEsol_born_charge_along_a_b_c_e": [-3.54, -0.9, -0.89]}}, "framework's_bonds": {"ideal": 96, "lost": 2, "new": 0}, "valence_edge": {"over_the_mean_potential_at_the_oxygen_cores_eV": 122.5, "elements'_shares": {"O": 0.93, "Ti": 0.05}}, "conduction_edge": {"over_the_mean_potential_at_the_oxygen_cores_eV": 124.87, "elements'_shares": {"Ti": 0.98}}}, "changes": {"from": "anatase TiO₂, stress-free", "1000 over the mean static permittivity": {"r²SCAN+rVV10": 2.6, "PBEsol": 2.5, "LDA": 3.5, "methods_agree_on_the_sign": "yes"}, "the permittivity between fields of ±1 MV/cm along the most polarisable axis": {"r²SCAN+rVV10": -6.0, "PBEsol": -7.2, "LDA": -6.1, "methods_agree_on_the_sign": "yes"}, "the gap, in eV": {"r²SCAN+rVV10": -0.18, "PBEsol": -0.16, "LDA": -0.2, "HSE06": -0.17, "dielectric-dependent hybrid": -0.05, "methods_agree_on_the_sign": "yes"}}, "a_further_search": "A search three times as long as the first, from another seed, ended no more than 0.5 meV per formula unit lower in PBEsol.", "r²SCAN+rVV10_structure": {"cell_A": [[7.572, 0.0, -0.001], [0.0, 7.568, -0.016], [0.001, -0.022, 9.996]], "fractional_positions": {"Ti": "0.0010 0.9991 0.9986; 0.2500 0.2494 0.5016; 0.0048 0.2481 0.2463; 0.2500 0.0045 0.7566; 0.0021 0.4918 0.9995; 0.2500 0.7493 0.5144; 0.9920 0.7483 0.2262; 0.2500 0.4963 0.7563; 0.4990 0.9991 0.9986; 0.7500 0.2532 0.4874; 0.4952 0.2481 0.2463; 0.7500 0.0266 0.7706; 0.4979 0.4918 0.9995; 0.5080 0.7483 0.2262; 0.7500 0.5112 0.7714", "La": "0.7500 0.7528 0.5028", "O": "0.9999 0.0006 0.2008; 0.2500 0.2500 0.7068; 0.0041 0.2510 0.4483; 0.2500 0.0001 0.9580; 0.2500 0.0024 0.5529; 0.0024 0.2473 0.0452; 0.2500 0.2472 0.2934; 0.0043 0.0001 0.8023; 0.0029 0.4960 0.2003; 0.2500 0.7501 0.7074; 0.0443 0.7487 0.4184; 0.2500 0.4936 0.9586; 0.2500 0.4966 0.5534; 0.9985 0.7476 0.0350; 0.0049 0.5011 0.8030; 0.5001 0.0006 0.2008; 0.7500 0.2544 0.7722; 0.4959 0.2510 0.4483; 0.7500 0.9977 0.9680; 0.7500 0.0414 0.5721; 0.4976 0.2473 0.0452; 0.7500 0.2513 0.2942; 0.4957 0.0001 0.8023; 0.4971 0.4960 0.2003; 0.7500 0.7487 0.7346; 0.4557 0.7487 0.4184; 0.7500 0.5013 0.9677; 0.7500 0.4646 0.5753; 0.5015 0.7476 0.0350; 0.7500 0.7472 0.2614; 0.4951 0.5011 0.8030", "F": "0.2500 0.7506 0.2154"}}, "notes_on_the_results": {"doubts": ["In r²SCAN+rVV10, PBEsol and the LDA the cell is polar, so its permittivity may be a frozen ferroelectric's, and far from that at room temperature."]}, "run_times": ["a search with the learned potential PET-MAD, 2 runs (48 atoms): 344 to 537 s each on 16 vCPUs (AMD EPYC).", "a search with the learned potential PET-MAD (48 atoms): 428 s on 32 vCPUs (AMD EPYC).", "PBEsol relaxation in VASP, 7 runs (48 atoms): 309 to 960 s each on 32 vCPUs (AMD EPYC, Intel Xeon).", "PBEsol forces on displaced atoms in VASP, 7 runs (48 atoms): 1,675 to 3,597 s each on 32 vCPUs (AMD EPYC, Intel Xeon).", "r²SCAN+rVV10 relaxation in VASP, 2 runs (48 atoms): 489 to 1,357 s each on 32 vCPUs (AMD EPYC).", "PBEsol permittivity and Born charges by perturbation theory in VASP, 2 runs (48 atoms): 2,014 to 4,162 s each on 32 vCPUs (AMD EPYC).", "r²SCAN+rVV10 forces on displaced atoms in VASP, 4 runs (48 atoms): 966 to 2,591 s each on 32 vCPUs (AMD EPYC).", "r²SCAN+rVV10 relaxation under constant forces in VASP, 2 runs (48 atoms): 1,258 to 1,510 s each on 32 vCPUs (AMD EPYC).", "r²SCAN+rVV10 levels on a fine mesh in VASP (48 atoms): 1,766 s on 32 vCPUs (AMD EPYC).", "PBEsol relaxation under constant forces in VASP, 2 runs (48 atoms): 371 to 468 s each on 32 vCPUs (AMD EPYC, Intel Xeon).", "PBEsol levels on a fine mesh in VASP, 2 runs (48 atoms): 731 to 1,070 s each on 32 vCPUs (AMD EPYC, Intel Xeon).", "LDA relaxation in VASP (48 atoms): 387 s on 32 vCPUs (AMD EPYC).", "LDA forces on displaced atoms in VASP, 2 runs (48 atoms): 218 to 2,151 s each on 32 vCPUs (AMD EPYC).", "LDA permittivity and Born charges by perturbation theory in VASP (48 atoms): 2,522 s on 32 vCPUs (AMD EPYC).", "LDA relaxation under constant forces in VASP, 2 runs (48 atoms): 270 to 442 s each on 32 vCPUs (AMD EPYC).", "LDA levels on a fine mesh in VASP (48 atoms): 1,161 s on 32 vCPUs (AMD EPYC).", "HSE06 single point in VASP (48 atoms): 1,313 s on 32 vCPUs (AMD EPYC).", "dielectric-dependent hybrid single point in VASP (48 atoms): 1,943 s on 32 vCPUs (Intel Xeon)."]}